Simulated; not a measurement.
{"formula": "Na4NiPd3O8", "space_group": "C2/m", "property": "altermagnetism and spin splitting", "method": {"name": "r²SCAN+U (U = 2.4 eV on Ni)", "program": "dft", "known_error": "Its classing of a given order agreed with a second analysis for all 137 antiferromagnets in our tests, so it is as sure as the calculated order and structure."}, "notes": ["These values belong to the calculated collinear order, which may well not be the real one, and another order would have others.", "The remaining notes are on the crystal's structure and ground state.", "In our tests on oxides of divalent Mn or Ni, the gap in r²SCAN with a U was mostly too narrow, by up to 1.8 eV.", "r²SCAN+U can choose the wrong magnetic order, or give one to a crystal that really has none."], "structure": {"cell": {"a": 11.444, "b": 6.04, "c": 6.17, "beta": 122.58}, "sites": [["Na", "2a", 0, 0, 0], ["Na", "2b", 0, 0.5, 0], ["Na", "4f", 0.25, 0.25, 0.5], ["Ni", "2c", 0, 0, 0.5], ["Pd", "2d", 0, 0.5, 0.5], ["Pd", "4e", 0.25, 0.25, 0], ["O", "4i", 0.2239, 0, 0.1871], ["O", "4i", 0.2411, 0, 0.7701], ["O", "8j", 0.0381, 0.255, 0.7524]], "relaxed_in": "r²SCAN+U (U = 2.4 eV on Ni)", "starting_structure": "a calculated one from the Alexandria database"}, "values": {"is_altermagnet": false, "largest_spin_moment_within_a_sphere_μB": 1.68}, "ground_state": {"method": "r²SCAN+U", "program": "dft", "energy_above_hull_meV_per_atom": 51, "magnetic_order": "antiferromagnetic"}, "notes_on_the_results": {"notes": ["In the calculated order, spins are opposed in all of the Ni–Ni pairs at 6.04 Å and in all at 6.17 Å. The real crystal's pattern can be another.", "It isn't an altermagnet, since a translation takes one spin's atoms to the other's, which makes the two spins' bands the same at every k-point. None of the orders that were searched is one."]}}